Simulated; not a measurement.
{"formula": "ZnZrNb2O8", "space_group": "P2", "property": "Seebeck coefficient against doping and temperature", "of": {"carriers": "electrons"}, "method": {"name": "Boltzmann equation at a constant relaxation time, on r²SCAN's bands with spin–orbit coupling", "program": "The DFT code and BoltzTraP2 26.3.1", "known_error": "In our only tests with gaps over 1 eV in r²SCAN, on three oxides and TiCoSb, whose gaps reach 2.2 eV, it fell short of all 14 measured coefficients, typically by a third."}, "notes": ["BoltzTraP2 interpolated the bands from 352 k-points that symmetry leaves distinct, and misses further points near the edges by about 1 meV.", "Each mass is that of one parabolic band with as many electrons and the same conductivity or Seebeck coefficient.", "The values without an axis are for grains of all orientations side by side. In so low a symmetry the axes are the conductivity's principal ones, which are found anew at each doping and temperature.", "While one sign of carrier conducts, the coefficient depends on how the relaxation time changes with energy, and not on its length. The second set of values has scattering in proportion to the density of states, which in doped crystals missed measurements by more, nearly always falling short, and sometimes had the wrong sign.", "Doping only moves the Fermi level in the static crystal's bands, which is crude at 10²¹ per cm³. Phonon drag and polarons are left out, and whether the crystal can be so doped or so heated isn't calculated.", "The remaining notes are on the crystal's structure and ground state.", "In a wide-gap oxide of Ti, V, Nb, Ta, Mo or W, the gap in r²SCAN is typically 0 to 15% below the measured edge of absorption, by our tests."], "caution": "Some of these results are doubtful; see the notes after them.", "structure": {"cell": {"a": 4.822, "b": 5.733, "c": 5.06, "beta": 91.12}, "sites": [["Zn", "1a", 0, 0, 0], ["Zr", "1b", 0, 0.3766, 0.5], ["Nb", "1c", 0.5, 0.5244, 0], ["Nb", "1d", 0.5, 0.8899, 0.5], ["O", "2e", 0.233, 0.0843, 0.3406], ["O", "2e", 0.2424, 0.3191, 0.838], ["O", "2e", 0.2771, 0.5901, 0.3168], ["O", "2e", 0.285, 0.8039, 0.8114]], "relaxed_in": "r²SCAN", "starting_structure": "a calculated one from the Materials Project"}, "values": {"net_doping_per_cm3": [1e+18, 1e+19, 1e+20, 1e+21], "seebeck_coefficient_microvolt_per_K": {"300 K": [-698, -500, -306, -134], "600 K": [-795, -596, -399, -208], "900 K": [-841, -643, -445, -250]}, "seebeck_coefficient_with_scattering_by_density_of_states_microvolt_per_K": {"300 K": [-618, -420, -225, -60], "600 K": [-725, -527, -330, -145], "900 K": [-789, -590, -393, -202]}, "seebeck_coefficient_by_axis_microvolt_per_K": {"best conducting": {"300 K": [-680, -482, -289, -144], "600 K": [-802, -604, -406, -216], "900 K": [-849, -650, -452, -256]}, "second": {"300 K": [-720, -522, -325, -122], "600 K": [-786, -588, -390, -198], "900 K": [-833, -634, -436, -242]}, "third": {"300 K": [-705, -507, -311, -133], "600 K": [-795, -596, -399, -207], "900 K": [-839, -640, -442, -246]}}, "conductivity_over_relaxation_time_1e18_per_ohm_m_s": {"300 K": [0.0099, 0.099, 0.97, 7.9], "600 K": [0.0062, 0.062, 0.61, 5.5], "900 K": [0.0046, 0.046, 0.46, 4.3]}, "conductivity_over_relaxation_time_by_axis_1e18_per_ohm_m_s": {"best conducting": {"300 K": [0.014, 0.14, 1.4, 11], "600 K": [0.0086, 0.086, 0.85, 7.9], "900 K": [0.0066, 0.066, 0.66, 6.3]}, "second": {"300 K": [0.011, 0.11, 1.1, 9.0], "600 K": [0.007, 0.07, 0.69, 6.0], "900 K": [0.005, 0.05, 0.49, 4.6]}, "third": {"300 K": [0.0047, 0.047, 0.46, 3.9], "600 K": [0.003, 0.03, 0.3, 2.7], "900 K": [0.0022, 0.022, 0.22, 2.1]}}, "fermi_level_above_the_conduction_band_bottom_eV": {"300 K": [-0.15, -0.09, -0.02, 0.05], "600 K": [-0.36, -0.24, -0.12, 0.0], "900 K": [-0.6, -0.42, -0.25, -0.06]}, "conductivity_mass_in_electron_masses": {"300 K": [2.8, 2.8, 2.9, 3.6], "600 K": [4.5, 4.5, 4.6, 5.1], "900 K": [6.1, 6.1, 6.2, 6.6]}, "seebeck_mass_in_electron_masses": {"300 K": [4.9, 4.9, 4.9, 5.2], "600 K": [5.2, 5.2, 5.2, 5.2], "900 K": [4.9, 4.9, 4.9, 4.9]}, "highest_power_factor_over_relaxation_time_1e10_W_per_m_K2_s": {"300 K": 15, "600 K": 24, "900 K": 27}, "doping_at_that_power_factor_per_cm3": {"300 K": 7e+20, "600 K": 1e+21, "900 K": 1e+21}, "seebeck_coefficient_at_that_power_factor_microvolt_per_K": {"300 K": -162, "600 K": -208, "900 K": -250}, "gap_of_these_bands_eV": 3.76}, "ground_state": {"method": "r²SCAN", "program": "dft", "energy_above_hull_meV_per_atom": 17, "magnetic_order": "none"}, "notes_on_the_results": {"notes": ["The bands have a gap of 3.76 eV, against a gap of 3.77 eV without spin–orbit coupling.", "Within 0.3 eV of their bottom, the conduction bands have minima at the zone-boundary point k = (0, 0, 0.5) (one valley), at Γ (one valley, 0.01 eV higher), at a point near k = (0.04, 0, 0.12) (2 valleys, in one spin–orbit branch, 0.15 eV higher), at a point near k = (0.02, 0, 0.36) (2 valleys, in one spin–orbit branch, 0.19 eV higher) and further off at other points. Here k is in the reciprocal axes of the conventional cell. Valleys with a barrier of under 15 meV between them count as one. Where the coupling parts the spins, a valley that is named for a point may lie beside it.", "The highest power factor is sought among the dopings of 10¹⁷ to 10²¹ per cm³ that give the coefficient the carriers' own sign, and leave the Fermi level within 0.5 eV of the gap. At 600 and 900 K it is still rising at one of those limits."]}, "run_times": {"this_property": ["r²SCAN+SOC single point with band energies, 2 runs (12 atoms, 72 k-points): 20 s (bands at 93 k-points) and 46 s (bands at 299 k-points) on 16 vCPUs (AMD EPYC).", "BoltzTraP2, band interpolation and Boltzmann transport (12 atoms, 28 bands, 352 irreducible k-points): 11 s on 4 vCPUs (Intel Xeon).", "BoltzTraP2, band interpolation and search for valleys (12 atoms, 28 bands, 352 irreducible k-points): 4 s on 4 vCPUs (Intel Xeon).", "Together these used 19 vCPU-minutes."]}}